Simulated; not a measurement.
{"property": "hyperfine couplings of a paramagnetic defect, as ESR and ENDOR would see them", "host": "θ-Al₂O₃", "formula": "Al2O3", "defect": "F on a site of O next to F on a site of O", "symbol": "F_O–F_O", "charge": -1, "spin_S": "1/2", "lies_on": "site 1 of O's 3 kinds (3 Al at a mean 1.83 Å in the crystal) and site 3 of O's 3 kinds (3 Al at a mean 1.79 Å in the crystal)", "method": "Every coupling is calculated by DFT, and not measured, in the plane-wave PAW program VASP 6.6.1 (a patched build), with the tensors as in Szász, Hornos, Marsman and Gali (Phys. Rev. B 88, 075202). Each is under its method's name: the screened hybrid HSE06; DD-PBE0, an unscreened hybrid with a share of 1/ε∞ = 0.332 of exact exchange (with ε∞ from r²SCAN in our DFT code); the meta-GGA r²SCAN; or the GGA PBEsol. With less exact exchange a trapped carrier tends to spread further. The cell has 190 sites, on r²SCAN's lattice from our DFT code, with the Γ point alone, a cutoff of 400 eV and the PAW files Al_GW, F and O. The starting structure and the spin came from an earlier search over sites, shapes and spins, in r²SCAN and HSE06 in our DFT code. HSE06 relaxed it at that spin, aiming at forces under 0.05 eV/Å. Each method was then made self-consistent at that one structure and spin, from HSE06's orbitals. The contact term includes VASP's perturbative term for the core's polarisation at F and O, which VASP finds with a GGA's potential in every method. It leaves out the frozen core's polarisation at Al. The calculation is scalar-relativistic, with no spin–orbit coupling, and so has no g shift and no orbital term. It has no vibrations either. Nuclear spins, moments and abundances are from EasySpin's table, after Stone (IAEA INDC(NDS)-0658 and 0650).", "lab_check": "For nuclei other than transition-metal guests' own, the method passed its check against 73 measured couplings of 45 centres: HSE06's median error in a coupling's size was 7%, with 65 within 30%. DD-PBE0's was 7%, r²SCAN's 10% and PBEsol's 19%. HSE06's median error in 16 measured quadrupole couplings' sizes was 8%, and 58 of 71 centres had the point group of their source's model. Signs weren't checked, and many of the measured values were read from abstracts or from others' tables. Another 8 measured centres have no finished calculation.", "known_error": "In tests in HSE06 on a few centres, the largest coupling of the atom with the most spin changed by up to 7% in a cell twice as large (5 centres, in SiC, AlN, Si₃N₄ and HfO₂), by up to 3% with a higher cutoff and finer grids (9 centres), and by under 1% when relaxed further (10). In the first two of those tests, weaker couplings changed by up to 11% and 6%. All of those were at the Γ point. For five more centres in smaller cells of InGaZnO₄, In₂O₃ and ZnO, three of them at a mean-value point, the higher cutoff and finer grids changed none by over 4%. In narrower gaps the spin reaches further, and the errors are larger: for Se⁺ in Si, in PBEsol, 512 sites on a mesh changed the nearest Si's coupling by about 20%, and a weaker one by over a factor of two. Each PAW file was tested on a few small radicals or free ions, against all-electron X2C in PySCF in the same functional, with the coupling's operator by our own code. Each isotope below has VASP's error in a for the worst test with s-like spin, and for the worst with pure p or d spin, whose a comes from polarisation alone, where there was such a test. Those errors are percentages of the all-electron HSE06 value, and a positive one lies on the side away from zero. With p or d spin, much of r²SCAN's and PBEsol's difference from HSE06 in a is this error in the core's treatment, so b and the atoms' spins compare the functionals more fairly. The field gradients weren't tested in that way. Quadrupole couplings of B, Zn, Ga, Ge and In may be somewhat off. Searching 61 defects again, with three times the random moves, found a lower state at 7 of their 183 stable charges (4%).", "definitions": "Couplings are for H = S·A·I, with the state's whole spin S, and include the sign of the isotope's magnetic moment. The isotropic part a is the contact term. The axial part b is half of the dipolar principal value of largest size, so an axial tensor has a + 2b along its axis and a − b across it. At g = 2, 28.0 MHz splits a line by 1 mT. Vzz is the electric field gradient's principal value of largest size, and η is |Vxx − Vyy|/|Vzz|. In the methods other than HSE06, b and Vzz are from the principal values whose axes lie nearest to HSE06's. An atom's spin is the net spin, in electrons, of all the space that is nearer to it than to any other atom, so a vacancy's is shared among its neighbours. The parts by angular momentum are those within its PAW sphere, which misses much of a diffuse orbital and can take in some of a neighbour's. Places are in Å from the defect's middle. They and the axes are in the Cartesian frame of the primitive cell below. A small v is a vacancy.", "notes": ["The quadrupole coupling of Al may be somewhat too small, through its PAW file."], "structure_in_HSE06": {"in_words": "One F lies between the sites, with 2 Al at 1.81 to 1.82 Å, 1 F at 2.14 Å and 5 O at 2.28 to 2.35 Å. One F lies 0.54 Å from a 3-fold site of O, with 3 Al at 1.96 to 2.02 Å, 1 F at 2.14 Å and 3 O at 2.39 to 2.47 Å. A 3-fold site of O is empty, 3.89 Å from the F and 2.63 Å from the F. Those two atoms are 2.14 Å apart.", "atoms_as_element_x_y_z_spin": ["F -1.69 0.47 -0.72 0.01", "F 0.44 0.51 -0.65 0.03", "Al 0.50 0.17 1.30 0.27", "Al 0.22 -2.26 1.04 0.16", "Al -2.83 -0.89 -1.10 0.00", "Al -2.83 1.84 -1.10 0.00", "Al 3.10 -0.96 1.70 0.24", "Al 0.30 2.02 -1.88 0.00", "Al 0.28 -1.08 -1.89 0.00", "O -2.65 2.01 0.66 0.00", "O -2.68 -1.07 0.67 0.02", "O -1.57 -1.04 -2.48 0.00", "O -1.57 2.00 -2.47 0.00", "O -3.92 0.48 -1.47 0.00", "O 2.13 1.97 -1.51 0.00", "O 2.10 -1.00 -1.48 0.00", "O 0.40 0.48 -3.12 0.00", "O 1.24 1.84 1.39 0.01", "Al 3.00 0.48 -1.16 0.00"]}, "spin_on_all_atoms_by_element": {"HSE06": {"Al": 0.69, "F": 0.04, "O": 0.27}, "DD-PBE0": {"Al": 0.69, "F": 0.04, "O": 0.27}, "r²SCAN": {"Al": 0.69, "F": 0.04, "O": 0.27}, "PBEsol": {"Al": 0.67, "F": 0.04, "O": 0.29}}, "isotopes": {"¹⁹F": {"I": "1/2", "γ/2π_MHz/T": 40.078, "natural_abundance_percent": 100.0, "tests_on_radicals": {"with s-like spin": {"all_electron_a_in_HSE06_MHz": 999, "VASP's_error_percent": {"HSE06": -1, "r²SCAN": 7, "PBEsol": 0}}, "with pure p spin": {"all_electron_a_in_HSE06_MHz": 153, "VASP's_error_percent": {"HSE06": 32, "r²SCAN": 205, "PBEsol": 59}}, "VASP's_error_in_b_in_HSE06_percent": 1}}, "²⁷Al": {"I": "5/2", "γ/2π_MHz/T": 11.103, "Q_barn": 0.1466, "natural_abundance_percent": 100.0, "tests_on_radicals": {"with s-like spin": {"all_electron_a_in_HSE06_MHz": 640, "VASP's_error_percent": {"HSE06": -1, "r²SCAN": -5, "PBEsol": 0}}, "with pure p spin": {"all_electron_a_in_HSE06_MHz": -118, "VASP's_error_percent": {"HSE06": 4, "r²SCAN": 11, "PBEsol": -4}}, "VASP's_error_in_b_in_HSE06_percent": 0}}, "¹⁷O": {"I": "5/2", "γ/2π_MHz/T": -5.774, "Q_barn": -0.0256, "natural_abundance_percent": 0.038, "tests_on_radicals": {"with s-like spin": {"all_electron_a_in_HSE06_MHz": -275, "VASP's_error_percent": {"HSE06": 3, "r²SCAN": 15, "PBEsol": 6}}, "with pure p spin": {"all_electron_a_in_HSE06_MHz": -58.8, "VASP's_error_percent": {"HSE06": 5, "r²SCAN": 69, "PBEsol": 19}}, "VASP's_error_in_b_in_HSE06_percent": 2}}}, "about_the_shells": "No symmetry was imposed on the runs. The approximate point group has those of the crystal's operations that keep the nearby atoms within 0.07 Å (0.2 Å in a flexible network, if its bonds match), and the main spins and their couplings within 15%, in HSE06 or on a mesh if one was run. Spins and tensors are averaged over it, since the supercell and its k-point often have less symmetry than the defect. Where they split like nuclei by more than that, the group found is too low. A shell is the nuclei of one element that lie about as far from the defect's middle and whose principal values match within about 5% of the largest, by symmetry or by chance. Its values are their mean, and its place, neighbours and axis are those of one of them. Only the defect's own atoms, those with the most spin and the most strongly coupled are given, and none that lies nearly as close to the defect's image in the next cell. The values are for one frozen structure, whose spin can be gathered on fewer atoms than ESR finds. A real centre that hops or tunnels between like distortions shows their average, and one on another of the host's sites may differ.", "approximate_point_group": "C1", "shells": [{"nucleus": "¹⁹F", "count": 1, "role": "the defect's own", "place_Å": "0.44 0.51 -0.65", "from_the_nearest_atom_with_the_most_spin_Å": 1.98, "neighbours": "3 Al at 1.96 to 2.02 Å and 1 F at 2.14 Å", "spin_on_each_atom": {"HSE06": 0.027, "DD-PBE0": 0.027, "r²SCAN": 0.028, "PBEsol": 0.028}, "spin_in_its_sphere_in_HSE06": {"s": 0.002, "p": 0.008}, "isotropic_a_MHz": {"HSE06": 171, "DD-PBE0": 170, "r²SCAN": 181, "PBEsol": 165}, "core's_part_of_a_in_HSE06_MHz": -11.4, "axial_b_MHz": {"HSE06": 22.7, "DD-PBE0": 23.0, "r²SCAN": 24.4, "PBEsol": 22.8}, "principal_values_in_HSE06_MHz": [216, 150, 146], "axis_of_b_in_HSE06": "0.56 0.61 -0.56"}, {"nucleus": "¹⁹F", "count": 1, "role": "the defect's own", "place_Å": "-1.69 0.47 -0.72", "from_the_nearest_atom_with_the_most_spin_Å": 3.0, "neighbours": "2 Al at 1.81 to 1.82 Å", "spin_on_each_atom": {"HSE06": 0.011, "DD-PBE0": 0.011, "r²SCAN": 0.011, "PBEsol": 0.012}, "spin_in_its_sphere_in_HSE06": {"p": 0.002}, "isotropic_a_MHz": {"HSE06": 33.1, "DD-PBE0": 32.6, "r²SCAN": 34.6, "PBEsol": 31.7}, "core's_part_of_a_in_HSE06_MHz": -2.28, "axial_b_MHz": {"HSE06": 6.02, "DD-PBE0": 6.03, "r²SCAN": 6.97, "PBEsol": 5.91}, "principal_values_in_HSE06_MHz": [45.2, 27.2, 27.0], "axis_of_b_in_HSE06": "0.62 -0.45 0.64"}, {"nucleus": "²⁷Al", "count": 1, "place_Å": "3.10 -0.96 1.70", "from_the_nearest_atom_with_the_most_spin_Å": 2.86, "neighbours": "5 O at 1.88 to 2.04 Å", "spin_on_each_atom": {"HSE06": 0.239, "DD-PBE0": 0.242, "r²SCAN": 0.243, "PBEsol": 0.216}, "spin_in_its_sphere_in_HSE06": {"s": 0.059, "p": 0.048, "d": 0.01}, "isotropic_a_MHz": {"HSE06": 559, "DD-PBE0": 558, "r²SCAN": 560, "PBEsol": 549}, "axial_b_MHz": {"HSE06": 20.3, "DD-PBE0": 20.8, "r²SCAN": 20.8, "PBEsol": 17.4}, "principal_values_in_HSE06_MHz": [599, 538, 538], "axis_of_b_in_HSE06": "0.99 -0.14 0.04", "quadrupole_coupling_eQVzz/h_MHz": {"HSE06": -4.74, "DD-PBE0": -4.91, "r²SCAN": -5.0, "PBEsol": -3.82}, "η_in_HSE06": 0.78}, {"nucleus": "²⁷Al", "count": 1, "place_Å": "0.22 -2.26 1.04", "from_the_nearest_atom_with_the_most_spin_Å": 2.46, "neighbours": "3 O at 1.79 to 1.85 Å and 1 Al at 2.46 Å", "spin_on_each_atom": {"HSE06": 0.158, "DD-PBE0": 0.157, "r²SCAN": 0.153, "PBEsol": 0.162}, "spin_in_its_sphere_in_HSE06": {"s": 0.028, "p": 0.033, "d": 0.013}, "isotropic_a_MHz": {"HSE06": 266, "DD-PBE0": 266, "r²SCAN": 249, "PBEsol": 274}, "axial_b_MHz": {"HSE06": 20.2, "DD-PBE0": 20.8, "r²SCAN": 20.9, "PBEsol": 17.9}, "principal_values_in_HSE06_MHz": [306, 250, 241], "axis_of_b_in_HSE06": "-0.37 0.92 -0.08", "quadrupole_coupling_eQVzz/h_MHz": {"HSE06": 12.9, "DD-PBE0": 13.1, "r²SCAN": 12.4, "PBEsol": 12.4}, "η_in_HSE06": 0.77}, {"nucleus": "²⁷Al", "count": 1, "role": "the one with the most spin in HSE06", "place_Å": "0.50 0.17 1.30", "neighbours": "2 O at 1.83 to 1.87 Å, 1 F at 1.98 Å and 1 Al at 2.46 Å", "spin_on_each_atom": {"HSE06": 0.269, "DD-PBE0": 0.272, "r²SCAN": 0.271, "PBEsol": 0.254}, "spin_in_its_sphere_in_HSE06": {"s": 0.005, "p": 0.077, "d": 0.022}, "isotropic_a_MHz": {"HSE06": 30.8, "DD-PBE0": 31.7, "r²SCAN": 53.2, "PBEsol": 43.7}, "axial_b_MHz": {"HSE06": 32.6, "DD-PBE0": 32.8, "r²SCAN": 32.4, "PBEsol": 30.9}, "principal_values_in_HSE06_MHz": [96.0, -2.03, -1.45], "axis_of_b_in_HSE06": "0.81 0.41 0.43", "quadrupole_coupling_eQVzz/h_MHz": {"HSE06": 19.0, "DD-PBE0": 19.2, "r²SCAN": 18.7, "PBEsol": 18.0}, "η_in_HSE06": 0.92}, {"nucleus": "¹⁷O", "count": 1, "place_Å": "2.98 0.52 3.11", "from_the_nearest_atom_with_the_most_spin_Å": 3.08, "neighbours": "4 Al at 1.79 to 2.04 Å", "spin_on_each_atom": {"HSE06": 0.048, "DD-PBE0": 0.048, "r²SCAN": 0.048, "PBEsol": 0.047}, "spin_in_its_sphere_in_HSE06": {"s": 0.006, "p": 0.024}, "isotropic_a_MHz": {"HSE06": -55.9, "DD-PBE0": -55.7, "r²SCAN": -58.5, "PBEsol": -59.3}, "core's_part_of_a_in_HSE06_MHz": 3.4, "axial_b_MHz": {"HSE06": -5.4, "DD-PBE0": -5.48, "r²SCAN": -5.54, "PBEsol": -4.96}, "principal_values_in_HSE06_MHz": [-66.7, -50.6, -50.4], "axis_of_b_in_HSE06": "0.55 0.59 0.59", "quadrupole_coupling_eQVzz/h_MHz": {"HSE06": -1.28, "DD-PBE0": -1.29, "r²SCAN": -1.22, "PBEsol": -1.16}, "η_in_HSE06": 0.45}, {"nucleus": "¹⁷O", "count": 1, "place_Å": "-0.08 -2.45 -0.72", "from_the_nearest_atom_with_the_most_spin_Å": 3.36, "neighbours": "3 Al at 1.79 to 1.84 Å", "spin_on_each_atom": {"HSE06": 0.035, "DD-PBE0": 0.035, "r²SCAN": 0.035, "PBEsol": 0.035}, "spin_in_its_sphere_in_HSE06": {"s": 0.005, "p": 0.017}, "isotropic_a_MHz": {"HSE06": -48.7, "DD-PBE0": -48.7, "r²SCAN": -49.9, "PBEsol": -46.8}, "core's_part_of_a_in_HSE06_MHz": 2.12, "axial_b_MHz": {"HSE06": -4.09, "DD-PBE0": -4.13, "r²SCAN": -4.33, "PBEsol": -4.06}, "principal_values_in_HSE06_MHz": [-56.9, -44.9, -44.3], "axis_of_b_in_HSE06": "-0.13 0.69 0.71", "quadrupole_coupling_eQVzz/h_MHz": {"HSE06": 2.73, "DD-PBE0": 2.73, "r²SCAN": 2.59, "PBEsol": 2.52}, "η_in_HSE06": 0.2}, {"nucleus": "¹⁷O", "count": 1, "place_Å": "3.45 0.50 0.54", "from_the_nearest_atom_with_the_most_spin_Å": 3.06, "neighbours": "3 Al at 1.75 to 1.90 Å", "spin_on_each_atom": {"HSE06": 0.039, "DD-PBE0": 0.039, "r²SCAN": 0.039, "PBEsol": 0.038}, "spin_in_its_sphere_in_HSE06": {"s": 0.004, "p": 0.021}, "isotropic_a_MHz": {"HSE06": -40.6, "DD-PBE0": -40.5, "r²SCAN": -42.5, "PBEsol": -44.3}, "core's_part_of_a_in_HSE06_MHz": 3.18, "axial_b_MHz": {"HSE06": -4.83, "DD-PBE0": -4.94, "r²SCAN": -4.9, "PBEsol": -4.14}, "principal_values_in_HSE06_MHz": [-50.2, -35.7, -35.7], "axis_of_b_in_HSE06": "0.77 0.54 -0.34", "quadrupole_coupling_eQVzz/h_MHz": {"HSE06": 2.72, "DD-PBE0": 2.74, "r²SCAN": 2.55, "PBEsol": 2.44}, "η_in_HSE06": 0.37}], "agreement_between_methods": {"about": "Each is against HSE06. The overlap is 1 − Σ|s − s′|/Σ(|s| + |s′|) over all atoms, and is 1 where their spins are the same. The counts and the mean are over the shells above that have a principal value of 5 MHz or more in HSE06, and the mean is of the changes' sizes, in the principal value whose axis lies nearest to that of HSE06's largest.", "DD-PBE0": {"overlap_of_the_atoms'_spins": 0.99, "shells_with_the_same_sign_of_a": "8 of 8", "same_strongest_shell": true, "mean_change_in_the_largest_principal_value_percent": 0}, "r²SCAN": {"overlap_of_the_atoms'_spins": 0.99, "shells_with_the_same_sign_of_a": "8 of 8", "same_strongest_shell": true, "mean_change_in_the_largest_principal_value_percent": 7}, "PBEsol": {"overlap_of_the_atoms'_spins": 0.96, "shells_with_the_same_sign_of_a": "8 of 8", "same_strongest_shell": true, "mean_change_in_the_largest_principal_value_percent": 4}}, "host_crystal": {"space_group": "C2/m", "primitive_cell_Å": ["0.0000 2.9100 0.0000", "-1.3533 0.0000 5.4554", "5.9045 -1.4550 -0.0128"], "supercell_matrix": [[4, -1, 0], [1, -1, -2], [3, 2, 1]], "nearest_image_Å": 12.9}, "run_times": ["a rough start in PBEsol or PBEsol+U, an HSE06 relaxation, and the couplings in HSE06 and then in the three other methods, in VASP (190 atoms): 3,805 s on 16 vCPUs (AMD EPYC)."]}